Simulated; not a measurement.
{"formula": "InAsO3", "space_group": "R3m", "property": "Pockels effect", "method": {"name": "r²SCAN perturbation theory for χ⁽²⁾, the Raman tensors, the Born charges and the vibrations at Γ, in a clamped cell at 0 K and at low optical frequency", "program": "The DFT code, with our own scripts for combining those by Veithen, Gonze and Ghosez's formula", "known_error": "In our tests on ten bulk crystals with gaps over 1.5 eV in r²SCAN, a main entry was typically 16% from the measured one and 0.6 to 1.3 times it, but three or four times off against films of AlN and GaN, and other entries were rougher."}, "notes": ["r is in Voigt's notation, with x along a and z along c. Symmetry gives the entries that aren't listed, and all change sign in the inverted crystal.", "Each largest value is over all polarisations of the light and directions of the field. The field's sense, which isn't given, is the one that makes r positive, and its parts' signs follow that.", "A field E changes the refractive index n by −n³rE/2.", "The remaining notes are on the crystal's structure and ground state.", "The gap in r²SCAN is typically 20 to 30% too narrow, by our tests."], "structure": {"cell": {"a": 5.813, "c": 7.986}, "sites": [["In", "3a", 0, 0, 0], ["As", "3a", 0, 0, 0.3554], ["O", "9b", 0.1885, 0.8115, 0.8898]], "relaxed_in": "r²SCAN", "starting_structure": "a calculated one from the Alexandria database"}, "values": {"largest_r_pm_per_V": 2.87, "largest_n3r_pm_per_V": 18.0, "largest_n3r_over_the_permittivity_along_the_field_pm_per_V": 2.88, "of_the_largest_r": {"light_polarised": "along c", "field": "along c", "electrons_part_pm_per_V": 2.15, "ions_part_pm_per_V": 0.72, "clamped_permittivity_along_the_field": 6.25, "vibrations_that_give_most": [{"frequency_cm-1": 515, "part_pm_per_V": 1.25, "kinetic_energy": "72% on O and 26% on As"}, {"frequency_cm-1": 221, "part_pm_per_V": -0.55, "kinetic_energy": "50% on In, 38% on As and 12% on O"}]}, "r_pm_per_V": {"r33": -2.87, "r22": -1.21, "r51": 0.04, "r13": -0.02}, "electrons_parts_pm_per_V": {"r33": -2.15, "r22": -0.3, "r51": 0.17, "r13": 0.16}, "ions_parts_pm_per_V": {"r33": -0.72, "r22": -0.91, "r51": -0.13, "r13": -0.17}, "refractive_indices_for_light_polarised": {"across c": 1.897, "along c": 1.846}}, "ground_state": {"method": "r²SCAN", "program": "dft", "energy_above_hull_meV_per_atom": 39, "magnetic_order": "none"}, "notes_on_the_results": {"notes": ["The electrons' response keeps r²SCAN's own gap, which is about 3.4 eV on its k-mesh, though a mesh can miss the band edges. The cell is clamped, as above its acoustic resonances, so the part that a piezoelectric strain adds is left out.", "The product n³r is largest for about the same light and field as r.", "The ratio of n³r to the clamped permittivity along the field is largest for about the same light and field as r."]}, "run_times": {"this_property": ["r²SCAN DFPT Raman tensors and χ⁽²⁾ with their ground state (5 atoms, 4×4×4 k-mesh, 5×5×5 k-mesh for the density and further k-points of its own for the field's response): 15 s on 16 vCPUs (AMD EPYC).", "r²SCAN DFPT Γ-point phonons, permittivity and Born charges with their ground state (5 atoms, 112 k-points, further k-points of its own for the field's response): 25 s on 4 vCPUs (Intel Xeon 6975P-C).", "Together these used 5.7 vCPU-minutes."]}}